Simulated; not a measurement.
{"formula": "NH4Y(SO4)2·H2O", "space_group": "P2_1/c", "property": "elastic stiffness", "method": {"name": "r²SCAN, from the stresses under strains of about 1% with the atoms relaxed, at 0 K", "program": "dft", "known_error": "In our tests of r²SCAN on semiconductors and insulators without moments, the bulk modulus was typically 6% from the measured one (167 crystals), and the shear modulus 4%, mostly too high (57)."}, "notes": ["The constants are the independent ones, in Voigt's notation, with x along a and y in the plane of a and b.", "The first three moduli are a polycrystal's, as Hill's means of Reuss's and Voigt's bounds, and they give the sound speeds and the Debye temperature. The hydrostatic bulk modulus is a single crystal's, in the limit of zero pressure. The minimum conductivity is Cahill's estimate of what vibrations alone would carry in the same solid fully disordered, at high temperature, and isn't the crystal's.", "An elastically stable crystal can still have unstable vibrations.", "The remaining notes are on the crystal's structure and ground state.", "The gap in r²SCAN is typically 20 to 30% too narrow, by our tests."], "values": {"bulk_modulus_GPa": 43.1, "shear_modulus_GPa": 19.1, "young_modulus_GPa": 49.9, "poisson_ratio": 0.31, "elastically_stable": true, "elastic_constants_GPa": {"C11": 86.5, "C12": 31.4, "C13": 40.5, "C22": 43.6, "C23": 29.8, "C33": 86.9, "C44": 27.8, "C55": 26.6, "C66": 12.0, "C15": 1.2, "C25": 2.3, "C35": 8.6, "C46": 5.5}, "density_g_per_cm3": 2.76, "hydrostatic_bulk_modulus_GPa": 39.5, "bulk_modulus_bounds_GPa": [39.5, 46.7], "shear_modulus_bounds_GPa": [17.2, 21.0], "universal_anisotropy_index": 1.3, "bulk_over_shear_modulus": 2.26, "young_moduli_along_x_y_z_GPa": [58.2, 28.8, 58.9], "linear_compressibilities_along_x_y_z_per_TPa": [3.11, 18.0, 4.19], "longitudinal_sound_speed_km_per_s": 4.99, "transverse_sound_speed_km_per_s": 2.63, "mean_sound_speed_km_per_s": 2.94, "debye_temperature_K": 406, "minimum_lattice_thermal_conductivity_W_per_m_K": 1.2}, "structure": {"cell": {"a": 10.199, "b": 8.357, "c": 10.286, "beta": 119.42}, "sites": [["N", "4e", 0.2076, 0.1684, 0.1769], ["H", "4e", 0.1002, 0.1723, 0.1606], ["H", "4e", 0.232, 0.0578, 0.1519], ["H", "4e", 0.2829, 0.1988, 0.2863], ["H", "4e", 0.2168, 0.2521, 0.1097], ["H", "4e", 0.3117, 0.5238, 0.4689], ["H", "4e", 0.4373, 0.5584, 0.6293], ["Y", "4e", 0.2551, 0.6386, 0.0379], ["S", "4e", 0.0584, 0.6362, 0.1838], ["S", "4e", 0.494, 0.2063, 0.5985], ["O", "4e", 0.074, 0.7423, 0.5863], ["O", "4e", 0.079, 0.7119, 0.3224], ["O", "4e", 0.0948, 0.066, 0.394], ["O", "4e", 0.1744, 0.514, 0.214], ["O", "4e", 0.3335, 0.5851, 0.5578], ["O", "4e", 0.3765, 0.6233, 0.9001], ["O", "4e", 0.4017, 0.0893, 0.6266], ["O", "4e", 0.4033, 0.2093, 0.9577], ["O", "4e", 0.4476, 0.678, 0.2763]], "relaxed_in": "r²SCAN", "starting_structure": "a measured one from the Crystallography Open Database"}, "ground_state": {"method": "r²SCAN", "program": "dft", "energy_above_hull_meV_per_atom": 0, "magnetic_order": "none"}, "run_times": {"this_property": ["r²SCAN relaxation in a fixed cell for the elastic constants, 9 runs (76 atoms, 36 k-points): from 33 s (1 step) to 2.8 min (8 steps) on 16 vCPUs (Intel Xeon), summing to 18 min."]}}